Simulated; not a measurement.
{"formula": "AlSiSe", "space_group": "R-3m", "property": "Seebeck coefficient against doping and temperature", "of": {"carriers": "electrons"}, "method": {"name": "Boltzmann equation at a constant relaxation time, on r²SCAN's bands with spin–orbit coupling and without rVV10", "program": "The DFT code and BoltzTraP2 26.3.1", "known_error": "In our only tests with gaps over 1 eV in r²SCAN, on three oxides and TiCoSb, whose gaps reach 2.2 eV, it fell short of all 14 measured coefficients, typically by a third. Our checks add no k-points between the lines that a note describes, so a value can occasionally be off by several times what they show, above all where many bands cross near an edge, as in a supercell."}, "notes": ["Each mass is that of one parabolic band with as many electrons and the same conductivity or Seebeck coefficient.", "The values without an axis are for grains of all orientations side by side.", "While one sign of carrier conducts, the coefficient depends on how the relaxation time changes with energy, and not on its length. The second set of values has scattering in proportion to the density of states, which in doped crystals missed measurements by more, nearly always falling short, and sometimes had the wrong sign.", "The highest power factor is sought among the dopings of 10¹⁷ to 10²¹ per cm³ that give the coefficient the carriers' own sign, and leave the Fermi level within 0.5 eV of the gap.", "Doping only moves the Fermi level in the static crystal's bands, which is crude at 10²¹ per cm³. Phonon drag and polarons are left out, and whether the crystal can be so doped or so heated isn't calculated.", "The remaining notes are on the crystal's structure and ground state.", "The gap in r²SCAN+rVV10 is typically 20 to 30% too narrow, by our tests."], "values": {"net_doping_per_cm3": [1e+18, 1e+19, 1e+20, 1e+21], "seebeck_coefficient_microvolt_per_K": {"300 K": [-548, -350, -162, -40], "600 K": [-630, -432, -238, -79], "900 K": [-680, -483, -287, -116]}, "seebeck_coefficient_with_scattering_by_density_of_states_microvolt_per_K": {"300 K": [-514, -317, -132, -20], "600 K": [-590, -392, -199, -40], "900 K": [-632, -435, -240, -64]}, "seebeck_coefficient_by_axis_microvolt_per_K": {"a": {"300 K": [-543, -346, -158, -41], "600 K": [-627, -429, -236, -84], "900 K": [-682, -485, -290, -128]}, "c": {"300 K": [-559, -361, -171, -39], "600 K": [-637, -438, -243, -68], "900 K": [-674, -478, -280, -90]}}, "conductivity_over_relaxation_time_1e18_per_ohm_m_s": {"300 K": [0.046, 0.46, 4.6, 43], "600 K": [0.045, 0.45, 4.5, 41], "900 K": [0.044, 0.43, 4.3, 39]}, "conductivity_over_relaxation_time_by_axis_1e18_per_ohm_m_s": {"a": {"300 K": [0.049, 0.49, 4.8, 42], "600 K": [0.047, 0.47, 4.6, 41], "900 K": [0.045, 0.45, 4.4, 41]}, "c": {"300 K": [0.04, 0.41, 4.3, 44], "600 K": [0.043, 0.43, 4.3, 40], "900 K": [0.041, 0.41, 4.1, 36]}}, "undoped_seebeck_coefficient_microvolt_per_K": {"900 K": 22}, "undoped_seebeck_coefficient_with_scattering_by_density_of_states_microvolt_per_K": {"900 K": 266}, "undoped_seebeck_coefficient_by_axis_microvolt_per_K": {"a": {"900 K": -333}, "c": {"900 K": 362}}, "undoped_conductivity_over_relaxation_time_1e18_per_ohm_m_s": {"900 K": 0.0018}, "undoped_conductivity_over_relaxation_time_by_axis_1e18_per_ohm_m_s": {"a": {"900 K": 0.0013}, "c": {"900 K": 0.0028}}, "undoped_carriers_of_each_sign_per_cm3": {"900 K": 2e+16}, "fermi_level_above_the_conduction_band_bottom_eV": {"300 K": [-0.1, -0.04, 0.04, 0.24], "600 K": [-0.25, -0.14, 0.0, 0.23], "900 K": [-0.43, -0.25, -0.06, 0.21]}, "conductivity_mass_in_electron_masses": {"300 K": [0.61, 0.61, 0.61, 0.66], "600 K": [0.62, 0.62, 0.62, 0.69], "900 K": [0.65, 0.65, 0.65, 0.72]}, "seebeck_mass_in_electron_masses": {"300 K": [1.5, 1.5, 1.5, 1.3], "600 K": [1.4, 1.4, 1.4, 1.4], "900 K": [1.4, 1.4, 1.4, 1.4]}, "highest_power_factor_over_relaxation_time_1e10_W_per_m_K2_s": {"300 K": 12, "600 K": 31, "900 K": 54}, "doping_at_that_power_factor_per_cm3": {"300 K": 1e+20, "600 K": 3e+20, "900 K": 6e+20}, "seebeck_coefficient_at_that_power_factor_microvolt_per_K": {"300 K": -143, "600 K": -146, "900 K": -144}, "gap_of_these_bands_eV": 1.42}, "structure": {"cell": {"a": 3.802, "c": 33.659}, "sites": [["Al", "6c", 0, 0, 0.2508], ["Si", "6c", 0, 0, 0.1787], ["Se", "6c", 0, 0, 0.3831]], "relaxed_in": "r²SCAN+rVV10", "starting_structure": "a calculated one, made by putting other elements into a structure from the Materials Project or the Crystallography Open Database and relaxing it with the learned potential PET-OMat"}, "ground_state": {"method": "r²SCAN+rVV10", "program": "dft", "energy_above_hull_meV_per_atom": 0, "magnetic_order": "none"}, "notes_on_the_results": {"notes": ["The bands have a gap of 1.42 eV, against a gap of 1.43 eV without spin–orbit coupling.", "Within 0.3 eV of their bottom, the conduction bands have minima at the zone-boundary point k = (0, 0.5, 1) (3 valleys). Here k is in the reciprocal axes of the conventional cell. Valleys with a barrier of under 15 meV between them count as one. Where two bands cross, the interpolation can make the crossing look like a valley.", "The sums count the calculated bands' states within 1.2 eV of the band edges, with BoltzTraP2's limit on the Fermi function's argument (fd._FD_XMAX) set to 60. For the second set, our script finds the mean squared velocity at each energy in bins of 0.005 meV, on up to eight randomly shifted k-meshes.", "BoltzTraP2 interpolated the bands from 1,120 k-points that symmetry leaves distinct, and misses further points near the edges by about 1 meV. The crystal's lattice planes lie up to 11.2 Å apart, so each k-point near a band edge was put on a line of 16 across the zone, at right angles to those planes. As a check, the sums were repeated with lines of half as many, and with a Fourier series that is smoother from one line to the next, each time with other random shifts. That changes the given tables of Seebeck coefficients and conductivities by 2% or less, with a coefficient's size taken as at least 86 μV/K and at most 500.", "The undoped values hang on the gap, and the coefficient above all on the assumption that electrons and holes have the same relaxation time. At 900 K they hold only for a perfect crystal, since a real one's defects can outnumber so few carriers. At 300 and 600 K so few carriers cross the gap that they aren't given."]}, "run_times": {"this_property": ["r²SCAN single point, 2 runs (6 atoms): 5 s (100 k-points) and 7 s (338 k-points) on 4 vCPUs (Intel Xeon).", "r²SCAN single point with band energies, 3 runs (6 atoms, 100 k-points): from 5 s (bands at 11 k-points) to 7 s (bands at 60 k-points) on 4 vCPUs (AMD EPYC), summing to 18 s.", "r²SCAN+SOC single point with band energies, 3 runs (6 atoms, 100 k-points): from 7 s (bands at 104 k-points) to 9 s (bands at 124 k-points) on 16 vCPUs (AMD EPYC), summing to 24 s.", "r²SCAN+SOC single point with band energies, 4 runs (6 atoms, 100 k-points, bands at 224 k-points): 37 to 84 s each on 4 vCPUs (Intel Xeon), summing to 4.2 min.", "BoltzTraP2, band interpolation and Boltzmann transport, 3 runs (6 atoms, 7 bands): from 20 s (568 irreducible k-points) to 25 s (1,120 irreducible k-points) on 4 vCPUs (AMD EPYC), summing to 69 s.", "BoltzTraP2, band interpolation and search for valleys (6 atoms, 7 bands, 230 irreducible k-points): 4 s on 4 vCPUs (AMD EPYC).", "Together these used 30 vCPU-minutes."]}}